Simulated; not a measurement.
{"property": "capture of carriers at a defect's level", "host": "4H-SiC", "formula": "SiC", "space_group": "P6_3mc", "defect": "Cl on a site of C next to an interstitial F", "symbol": "Cl_C–F_i", "level": "(+2/+1)", "lies_on": "the quasi-cubic site of C", "series": ["Capture at the levels of Cl_C–F_i in 4H-SiC", "Capture at the (+2/+1) level of Cl_C in 4H-SiC, alone and with a neighbouring defect", "Capture at the (+2/+1) level of F_i in 4H-SiC, alone and with a neighbouring defect"], "method": "Every value is calculated by DFT, and not measured, in our plane-wave PAW DFT code. Each is under its method's name: the screened hybrid HSE06; DD-r²SCAN, which is r²SCAN with a share of 1/ε∞ = 0.151 of unscreened exact exchange; the middle-range hybrid HISS; or plain r²SCAN, whose gap is too narrow. The cell has 160 sites, on r²SCAN's lattice, with a shifted 2×2×2 k-mesh and smooth cutoffs centred on 510 eV (HSE06 and HISS) and 570 eV (DD-r²SCAN and r²SCAN). Each charge's start came from a search of many sites, shapes and spins in r²SCAN and HSE06, on an earlier build. HSE06 relaxed those starts. To find two states that a downhill path joins, one charge's structure is then given the other charge and relaxed. Each method relaxed both states at those spins, and followed each along the line through the minima, with closed shells kept unpolarised. Lower electronic states were searched for at both minima's structures, and not at the other points. The points take a looser SCF tolerance than the default, which moved a test's energy by under 0.2 meV. Where the carrier leaves its orbital on the defect, the difference of the two curves is extended as a straight line. Levels have Kumagai and Oba's correction (Phys. Rev. B 89, 195205), and count from that method's own band edges. The ions beyond the cell are added, as a second vibration that a point charge displaces, to the relaxation energies, Huang–Rhys factors, light, barriers and cross-sections. Cross-sections follow Alkauskas, Yan and Van de Walle (Phys. Rev. B 90, 075202), on each method's anharmonic curves. All take HSE06's electron–phonon coupling with the bands within 26 meV of the edge, uncorrected for the cell's charge, and a point charge's Sommerfeld factor at HSE06's harmonic mean mass. That analysis is by our own code. There is no spin–orbit coupling, dispersion term, vibrational entropy or narrowing of the gap by vibrations.", "lab_check": {"result": "This kind missed most of the marks that were set before it was compared with measurements. Only its levels passed. The figures are HSE06's, mostly for Si, Ge and GaN, and no gate oxide or silicon nitride was checked.", "levels": "Passed in HSE06 and DD-r²SCAN, and missed in the other two. 55 of 57 were found, and missed by 0.13 eV on average (10% of the gap), and by up to 0.67. DD-r²SCAN's missed by 0.13, HISS's by 0.18 and r²SCAN's by 0.28. Differences within a host missed by 0.14 eV, which is 90% of their mean size, though those over 0.2 eV had the right sign in 93% of pairs. The only three in oxides (Ga₂O₃ and ZnO) were all about 0.4 eV too shallow (34 to 71% of their depth). HSE06's gaps of GaN and AlN are 8% too narrow, and the other hybrids' 5 to 16% too wide. Oxides' gaps may be further off.", "relaxation_energies": "Missed. 20 were too large by 0.17 eV on average (53% of the measured mean), as an offset and not a factor, and the other hybrids' were larger still. In GaN about 0.07 eV of that comes from how the measured ones are defined. Changes within a host were good to 28%, and those over 0.1 eV had the right sign in 96% of pairs. Ten phonon energies were 37% too low, largely as they leave out the ions beyond the cell.", "light": "Missed. All 16 energies were too low, by 0.45 eV on average (17%; DD-r²SCAN's missed by 12% and HISS's by 11%) and by up to 1.3 in ZnO, though changes over 0.2 eV within a host all had the right sign. Ten widths in GaN were within 11% on average, but their order was unreliable.", "cross_sections": "Missed badly. 30 of 44 got a value. The 16 that release under three times their relaxation energy were off by a median factor of 10, and by up to 10⁵. The other 14 were off by a median factor of about 6,000, and by up to 10¹⁰ or more, nearly all too low, as were all 7 at attractive centres.", "barriers": "Missed. The cross-sections' own had a value for only 11, which missed by 0.02 eV on average, or as much as their size. Of the 16 classical barriers on the curves, 8 were under 0.1 eV, and the rest were 0.12 to 2.3 eV. So a high barrier or a small cross-section here doesn't show that the real capture is slow."}, "known_error": "A random sample, of 69 levels of 25 defects, was repeated in HSE06 in a cell about twice as large, at one k-point. In gaps over 2 eV the levels moved by 0.3% of the gap on average, the relaxation energies by 1.5% of their mean and the barriers by 5% of theirs. In narrower gaps those were 1.3%, 7% and 27%, the last mostly in a few cases. Cross-sections typically moved under twofold, but at worst by over 10⁵ (in Ge). By the later, fuller set of those repeats, about one in nine distances between the minima, and one in seven Huang–Rhys factors, moved by 10% or more. Searching 26 crossings in all coordinates changed their barriers by about 20% of their mean, and lowered 5 by over 0.1 eV. In a small cell, VASP's HSE06 repeated 172 sums of the two relaxation energies to 0.3% of their mean in the wider gaps, and to 0.5% in the narrower. In one more it ended in another electronic state, and was 55% higher. A barrier that rests on an extended curve is rough. Searching 61 defects again, with three times the random moves, found a lower state at 7 of their 183 stable charges (4%).", "definitions": "Q is the mass-weighted distance along the straight line from the higher charge's minimum (x = 0) to the lower's (x = 1). A charge's relaxation energy is its energy at the other's structure above its own minimum. Its phonon energy is from the cell's curvature along Q about that minimum, and its Huang–Rhys factor counts the phonons in its relaxation. A barrier on the curves is the least classical energy at which the two states meet, with the carrier at its band's edge. Tunnelling or a crossing off the line can make a real activation energy far lower, and a repulsive centre's field adds to it. Marcus's is (released − λ)²/4λ, for the mean relaxation energy λ, where the two are within twofold. A capture is inverted if it releases more than the final charge's relaxation energy. Light's energies are vertical ones, between the level and that band's edge. They're given where they lie in the gap and both charges keep the carrier on the defect, and don't show that it glows. A width is at half height, for a Gaussian. It takes one vibration along the line for all those in the cell, and so is narrower than they would give wherever soft and stiff ones both take part. A cross-section is for direct capture by many phonons alone, into one final structure, and is the coefficient over √(3kT/m), with the density-of-states mass. It leaves out capture through excited or hydrogen-like states, other vibrations, Auger capture and light, so a real one can be far larger. The carrier is taken to be in its band, though many oxides trap holes by themselves. A host's atom between the sites, with an empty site beside it, has sometimes just swung aside by about 1 Å, with its bonds whole. A small v is a vacancy.", "notes_with_values_in_HSE06_unless_they_name_another_method": ["Some of these results are doubtful; see the notes after them."], "band_gap_eV": {"HSE06": 3.14, "DD-r²SCAN": 3.5, "HISS": 3.68, "r²SCAN": 2.61}, "level_above_valence_band_eV": {"HSE06": 2.27, "DD-r²SCAN": 2.37, "HISS": 2.66, "r²SCAN": 1.79}, "distance_between_the_minima_u½Å": {"HSE06": 1.53, "DD-r²SCAN": 1.63, "HISS": 1.63, "r²SCAN": 1.54}, "longest_move_of_an_atom_Å": {"HSE06": 0.24, "DD-r²SCAN": 0.25, "HISS": 0.26, "r²SCAN": 0.24}, "part_of_each_relaxation_energy_from_ions_beyond_the_cell_eV": 0.09, "states": [{"charge": 2, "net_spin_μB": 0, "structure_in_HSE06": "One F lies between the sites, with 3 Si at 1.81 to 2.16 Å, 1 Cl at 2.25 Å and 4 C at 2.31 to 2.34 Å. One Cl lies 0.42 Å from a 4-fold site of C, with 4 Si at 2.13 to 2.51 Å and 1 F at 2.25 Å. Those two atoms are 2.25 Å apart.", "relaxation_energy_eV": {"HSE06": 0.64, "DD-r²SCAN": 0.74, "HISS": 0.79, "r²SCAN": 0.63}, "phonon_energy_meV": {"HSE06": 47, "DD-r²SCAN": 48, "HISS": 50, "r²SCAN": 46}, "Huang_Rhys_factor": {"HSE06": 13.0, "DD-r²SCAN": 14.0, "HISS": 15.0, "r²SCAN": 12.0}}, {"charge": 1, "net_spin_μB": 1, "structure_in_HSE06": "One F lies between the sites, with 3 Si at 1.82 to 2.13 Å, 1 Cl at 2.27 Å and 4 C at 2.30 to 2.34 Å. One Cl lies 0.40 Å from a 4-fold site of C, with 4 Si at 2.15 to 2.46 Å and 1 F at 2.27 Å. Those two atoms are 2.27 Å apart. Of the host's other atoms, these have drawn together: Si–Si from 3.08 to 2.58 Å.", "relaxation_energy_eV": {"HSE06": 0.34, "DD-r²SCAN": 0.46, "HISS": 0.45, "r²SCAN": 0.35}, "phonon_energy_meV": {"HSE06": 38, "DD-r²SCAN": 42, "HISS": 43, "r²SCAN": 38}, "Huang_Rhys_factor": {"HSE06": 7.2, "DD-r²SCAN": 9.5, "HISS": 9.1, "r²SCAN": 7.7}}], "electron_capture": {"reaction": "Cl_C–F_i(+2) + e⁻ → Cl_C–F_i(+1)", "centre": "attractive", "energy_released_eV": {"HSE06": 0.87, "DD-r²SCAN": 1.14, "HISS": 1.02, "r²SCAN": 0.82}, "barrier_rests_on_an_extended_curve_in": "r²SCAN", "barrier_on_the_curves_eV": {"HSE06": "not found, as the level stops moving", "DD-r²SCAN": "not found, as the level stops moving", "HISS": "not found, as the level stops moving", "r²SCAN": "0.2 to 0.4, by where the extension begins"}, "Marcus's_barrier_eV": {"HSE06": 0.08, "DD-r²SCAN": 0.12, "HISS": 0.07, "r²SCAN": 0.06}, "emitted_light_eV": {"HSE06": 0.54, "DD-r²SCAN": 0.68, "HISS": 0.57, "r²SCAN": 0.47}, "its_width_at_0_K_eV": {"HSE06": 0.27, "DD-r²SCAN": 0.29, "HISS": 0.28, "r²SCAN": 0.28}, "absorbed_light_that_frees_the_carrier_eV": {"HSE06": 1.51, "DD-r²SCAN": 1.87, "HISS": 1.81, "r²SCAN": 1.45}, "no_cross_section": "The curves give none."}, "hole_capture": {"reaction": "Cl_C–F_i(+1) + h⁺ → Cl_C–F_i(+2)", "centre": "repulsive", "energy_released_eV": {"HSE06": 2.27, "DD-r²SCAN": 2.37, "HISS": 2.66, "r²SCAN": 1.79}, "Marcus's_barrier_eV": {"HSE06": 1.62, "DD-r²SCAN": 1.31, "HISS": 1.68, "r²SCAN": 0.86}, "emitted_light_eV": {"HSE06": 1.63, "DD-r²SCAN": 1.63, "HISS": 1.87, "r²SCAN": 1.16}, "its_width_at_0_K_eV": {"HSE06": 0.45, "DD-r²SCAN": 0.47, "HISS": 0.49, "r²SCAN": 0.44}, "absorbed_light_that_frees_the_carrier_eV": {"HSE06": 2.6, "DD-r²SCAN": 2.82, "HISS": 3.11, "r²SCAN": 2.14}, "doubts_on_the_cross_section": "In HSE06 the capture releases over three times its relaxation energy, where one vibration gives far too little, and other routes usually take over.", "direct_multiphonon_cross_section_at_300_K_cm²": {"HSE06": "under 1e-24", "DD-r²SCAN": "under 1e-24", "HISS": "under 1e-24", "r²SCAN": 2e-24}, "in_HSE06": {"coupling_eV_per_u½Å": 0.0016, "coupling_taken_at": "Cl_C–F_i(+2)", "Sommerfeld_factor_at_300_K": 0.0028}}, "agreement_between_methods": {"the_level_lies": {"in the gap's upper half": "HSE06, DD-r²SCAN, HISS and r²SCAN"}, "the_electron's_capture_is": {"inverted": "HSE06, DD-r²SCAN, HISS and r²SCAN"}, "the_hole's_capture_is": {"inverted": "HSE06, DD-r²SCAN, HISS and r²SCAN"}, "range_of_λ_among_the_hybrids_as_percent_of_its_mean": 23}, "atoms_in_HSE06": {"orbital_that_takes_the_carrier": "By Löwdin's projections at x = 0.5 and one k-point, which can make like atoms differ, it has 30% on Si3 (mostly p), and 16% on the half of the atoms that is furthest from the defect.", "bonds_and_near_distances_that_change_most_Å_from_+2_to_+1": ["Si3–Si6 2.797 → 2.582", "Si3–Si7 2.814 → 2.602", "Si3–Cl1 2.134 → 2.346", "Si5–Cl1 2.201 → 2.146", "Si1–Cl1 2.512 → 2.462", "Si2–Cl1 2.473 → 2.432"], "columns": "atom | place at x = 0, in Å from the defect's middle | move to x = 1, in Å | moments at x = 0 and 1, in μB | Bader charges likewise", "nearest_atoms": ["F1 | -0.78 0.43 0.68 | -0.03 0.02 0.02 | 0.00 0.00 | -0.97 -0.98", "Cl1 | 0.78 -0.43 -0.68 | 0.00 -0.01 0.04 | 0.00 0.03 | -0.89 -0.88", "Si1 | -1.34 -1.27 0.39 | 0.03 0.01 -0.02 | 0.00 0.01 | 2.87 2.87", "Si2 | 0.44 1.78 0.38 | 0.01 -0.02 -0.02 | 0.00 0.01 | 2.87 2.87", "Si3 | 2.39 -1.37 0.35 | 0.19 -0.11 0.08 | 0.00 0.27 | 2.87 2.47", "Si4 | -2.60 1.50 0.23 | 0.01 0.00 -0.01 | 0.00 0.00 | 2.86 2.86", "Si5 | 0.53 -0.30 -2.87 | -0.01 0.01 0.10 | 0.00 0.01 | 2.87 2.88", "C1 | -1.07 -1.26 2.22 | 0.00 0.00 -0.01 | 0.00 0.00 | -2.81 -2.81", "C2 | 0.56 1.55 2.21 | 0.00 0.00 -0.01 | 0.00 0.00 | -2.81 -2.81", "C3 | -2.70 -0.31 -0.43 | 0.00 0.00 -0.01 | 0.00 0.00 | -2.83 -2.83", "C4 | -1.07 2.48 -0.43 | 0.00 0.00 -0.01 | 0.00 0.00 | -2.83 -2.83", "Si6 | 3.61 -3.89 0.24 | -0.01 0.04 0.00 | 0.00 0.07 | 2.86 2.83", "Si7 | 5.20 -1.19 0.24 | -0.03 -0.01 0.00 | 0.00 0.07 | 2.86 2.84"]}, "curves_in_HSE06": {"columns": "x | Q in u½Å | the cell's energy in eV above its own minimum, of Cl_C–F_i(+2) | of Cl_C–F_i(+1). Brackets mark a point that the curve leaves out, as one charge's electrons are changing their state there or before it, and a dash one that wasn't obtained.", "points": ["-1.77 | -2.71 | 2.642 | (3.004)", "-1.36 | -2.08 | 1.435 | 1.809", "-0.94 | -1.44 | 0.630 | 1.005", "-0.49 | -0.75 | 0.158 | 0.510", "0.00 | 0.00 | 0.000 | 0.248", "0.25 | 0.38 | 0.037 | 0.160", "0.50 | 0.77 | 0.145 | 0.082", "0.75 | 1.15 | 0.317 | 0.023", "1.00 | 1.53 | 0.551 | 0.000", "1.63 | 2.50 | 1.413 | 0.198", "2.07 | 3.18 | 2.252 | 0.628", "2.55 | 3.91 | 3.399 | 1.419", "3.04 | 4.66 | 4.863 | 2.614"]}, "host_crystal": {"primitive_cell_Å": ["3.0779 0.0000 0.0000", "-1.5390 2.6655 0.0000", "0.0000 0.0000 10.0772"], "supercell_matrix": [[0, 4, 0], [2, -1, -1], [-5, -2, 0]], "nearest_image_Å": 12.3, "means_over_directions_in_r²SCAN": {"optical_permittivity": 6.64, "static_permittivity": 10.0, "mean_longitudinal_optical_phonon_meV": 121}, "masses_of_one_band_and_valley_in_HSE06": {"electron": {"density_of_states": 0.35, "harmonic_mean": 0.34}, "hole": {"density_of_states": 1.6, "harmonic_mean": 0.68}}}, "notes_on_the_results": {"notes_with_values_in_HSE06_unless_they_name_another_method": ["When the lowest Cl_C–F_i(+1) was given a hole, it relaxed to a state 0.15 eV above the lowest Cl_C–F_i(+2), which lies on the quasi-cubic site of C.", "In HSE06, DD-r²SCAN and HISS the level stops moving along the line before it reaches the conduction band. An excited state, which an extended curve may follow, or other motions could still take it there, so this doesn't show that electrons are captured slowly.", "In HSE06, DD-r²SCAN and HISS the carrier moves to other atoms on the way to the conduction band, and the curves follow it. Its first orbital might still reach the band."]}, "run_times": ["HSE06 relaxation and search for lower electronic states in our DFT code, 4 runs (161 atoms): 29 to 38 s each on one H100.", "HSE06 in our DFT code: both charges' relaxations, the points of both curves, and the searches for lower electronic states (161 atoms): 247 s on one H100.", "HSE06 relaxation of the perfect supercell, and band edges in the primitive cell, in our DFT code (160 atoms): 17 s on one H200.", "HSE06 electron–phonon couplings with the band edges in our DFT code (161 atoms): 149 s on one H100.", "DD-r²SCAN in our DFT code: both charges' relaxations, the points of both curves, and the searches for lower electronic states (161 atoms): 313 s on one H100.", "DD-r²SCAN relaxation of the perfect supercell, and band edges in the primitive cell, in our DFT code (160 atoms): 17 s on one H200.", "HISS in our DFT code: both charges' relaxations, the points of both curves, and the searches for lower electronic states (161 atoms): 293 s on one H100.", "HISS relaxation of the perfect supercell, and band edges in the primitive cell, in our DFT code (160 atoms): 24 s on one H200.", "r²SCAN in our DFT code: both charges' relaxations, the points of both curves, and the searches for lower electronic states (161 atoms): 1,442 s on 32 vCPUs (AMD EPYC 9755).", "r²SCAN relaxation of the perfect supercell, and band edges in the primitive cell, in our DFT code (160 atoms): 28 s on 32 vCPUs (AMD EPYC)."]}